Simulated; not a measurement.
{"formula": "YNi(SO4)(OH)3", "space_group": "Pnma", "property": "altermagnetism and spin splitting", "method": {"name": "r²SCAN+U (U = 2.4 eV on Ni)", "program": "dft", "known_error": "Its classing of a given order agreed with a second analysis for all 137 antiferromagnets in our tests, and r²SCAN overstated the largest splitting by 40% in the one metal that we set against photoemission (Yang et al., arXiv:2405.12575)."}, "notes": ["These values belong to the calculated collinear order, which may well not be the real one, and another order would have others.", "The remaining notes are on the crystal's structure and ground state.", "In our tests on oxides of divalent Mn or Ni, the gap in r²SCAN with a U was mostly too narrow, by up to 1.8 eV.", "r²SCAN+U can choose the wrong magnetic order, or give one to a crystal that really has none."], "caution": "Some of these results are doubtful; see the notes after them.", "values": {"is_altermagnet": true, "largest_spin_moment_within_a_sphere_μB": 1.71, "wave_type": "d", "mean_splitting_in_the_top_1_eV_of_filled_states_eV": 0.008, "mean_splitting_in_the_bottom_1_eV_of_empty_states_eV": 0.005, "largest_splitting_in_those_filled_states_eV": 0.051, "is_clearly_below_other_sorts_of_order": false, "best_other_order_less_best_altermagnet_meV_per_magnetic_atom": 0.0}, "structure": {"cell": {"a": 6.965, "b": 7.249, "c": 10.301}, "sites": [["Y", "4c", 0.2395, 0.25, 0.1977], ["Ni", "4a", 0, 0, 0], ["H", "4c", 0.23, 0.25, 0.9264], ["H", "8d", 0.0235, 0.0485, 0.7622], ["S", "4c", 0.1205, 0.25, 0.5542], ["O", "4c", 0.0517, 0.25, 0.4171], ["O", "4c", 0.1268, 0.25, 0.9901], ["O", "4c", 0.4602, 0.25, 0.853], ["O", "8d", 0.0467, 0.5665, 0.8081], ["O", "8d", 0.2372, 0.082, 0.576]], "relaxed_in": "r²SCAN+U (U = 2.4 eV on Ni)", "starting_structure": "a measured one from the Crystallography Open Database"}, "ground_state": {"method": "r²SCAN+U", "program": "dft", "energy_above_hull_meV_per_atom": 0, "magnetic_order": "antiferromagnetic"}, "notes_on_the_results": {"notes": ["In the calculated order, spins are opposed in all of the Ni–Ni pairs at 3.62 Å. The real crystal's pattern can be another.", "It is an altermagnet, of d-wave type. No translation or inversion takes one spin's atoms to the other's, but a twofold screw rotation does. So the two spins' bands are split, with a sign that changes across two surfaces through Γ. Of the orders that were searched, the best that isn't an altermagnet lies within 0.5 meV per Ni of it, which is too close to rank. That compares the best order of each sort on the structure and k-points of the search's rougher runs, and so leaves out what each gains by relaxing. An order that alternates from cell to cell is no altermagnet. For each of the 7 distinct ways to double the cell, the one that is most like this order was also run, with no atom moved from this order's own relaxed structure. The lowest of those, which alternates across the (100) planes, lies within 0.5 meV per Ni of it, which is too close to rank. The energy that is given for the best other order counts the lowest of the doubled cells too.", "The splittings leave out spin–orbit coupling, and are between each band and the same band of the other spin at its k-point. A mean splitting is over a mesh of 251 k-points that is skewed to keep off the planes where symmetry allows no splitting. The largest splitting found in the top 1 eV of the filled states is 0.051 eV, between −0.87 and −0.82 eV from the valence top, at a point near k = (0.02, 0.3, 0.25). Bands are paired in order of energy, which understates a splitting where they cross. Here k is in the reciprocal axes of the conventional cell."]}, "run_times": {"this_property": ["r²SCAN+U single point with band energies (52 atoms, 90 k-points, bands at 125 k-points, spin-polarised): 1.9 min on 16 vCPUs (AMD EPYC).", "r²SCAN+U single point, 8 runs (spin-polarised): from 38 s (52 atoms, 64 k-points) to 2.0 min (104 atoms, 32 k-points) on 16 vCPUs (AMD EPYC), summing to 11 min.", "Together these used 3.6 vCPU-hours."]}}